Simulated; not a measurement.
{"formula": "Zr4Ni3Al16", "space_group": "P4/mmm", "property": "plasma frequency and Fermi velocity", "method": {"name": "r²SCAN", "program": "The DFT code and BoltzTraP2 26.3.1", "known_error": "In our tests on 28 metals, its plasma frequencies missed the measured ones by 13% in the median and were mostly too high, most of all in the magnets Fe and FeSn, at 1.7 and 2.6 times the measured."}, "notes": ["BoltzTraP2 interpolated the bands from 942 irreducible k-points. The sums over the Fermi surface are at 300 K, without spin–orbit coupling. The plasma frequency is Drude's, unscreened. All electrons are taken to have one mean free path λ, which isn't calculated. Correlations that make electrons heavier are left out."], "values": {"plasma_frequency_eV": 3.71, "rms_fermi_velocity_1e5_m_per_s": 4.62, "resistivity_times_mean_free_path_1e-16_ohm_m2": 17.8, "lowest_plasma_frequency_eV": 3.3, "highest_plasma_frequency_eV": 3.89, "resistivity_times_mean_free_path_along_best_axis_1e-16_ohm_m2": 17.0, "resistivity_times_mean_free_path_along_worst_axis_1e-16_ohm_m2": 19.7}, "structure": {"cell": {"a": 5.869, "c": 10.814}, "sites": [["Zr", "4i", 0, 0.5, 0.1886], ["Ni", "1a", 0, 0, 0], ["Ni", "2e", 0, 0.5, 0.5], ["Al", "2g", 0, 0, 0.216], ["Al", "2h", 0.5, 0.5, 0.196], ["Al", "4j", 0.2772, 0.2772, 0], ["Al", "8r", 0.2544, 0.2544, 0.379]], "relaxed_in": "r²SCAN", "starting_structure": "a calculated one from the Alexandria database"}, "ground_state": {"method": "r²SCAN", "program": "dft", "energy_above_hull_meV_per_atom": 83, "magnetic_order": "none"}, "notes_on_the_results": {"notes": ["The plasma frequency is 3.89 eV in the ab plane and 3.30 along c, with a root mean square of 3.71. On their own k-mesh, these sums have 0.40 states per eV and atom at the Fermi level.", "The resistivity times λ is 17.0 × 10⁻¹⁶ Ω m² in the ab plane and 19.7 along c, with a harmonic mean of 17.8."]}, "run_times": {"this_property": ["r²SCAN single point with band energies, 9 runs (23 atoms, 128 k-points): from 9 s (bands at 147 k-points) to 45 s (bands at 320 k-points) on 16 vCPUs, summing to 3.3 min.", "BoltzTraP2, band interpolation and Boltzmann transport, 5 runs (23 atoms, 9 bands): from 3 s (30 irreducible k-points) to 9 s (942 irreducible k-points) on 4 vCPUs (Intel Xeon), summing to 23 s.", "Together these used 54 vCPU-minutes."]}}